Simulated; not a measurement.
{"formula": "ClF", "space_group": "P2_1/c", "property": "band gap", "method": {"name": "HSE06, without phonons or spin–orbit coupling, but for the values that name the coupling", "program": "dft", "known_error": ""}, "notes": ["Coordinates of k are in the reciprocal axes of the conventional cell."], "structure": {"cell": {"a": 6.153, "b": 3.767, "c": 6.318, "beta": 104.59}, "sites": [["Cl", "4e", 0.1637, 0.007, 0.2923], ["F", "4e", 0.382, 0.2174, 0.8503]], "relaxed_in": "r²SCAN+rVV10", "starting_structure": "a calculated one from the Materials Project"}, "values": {"band_gap_eV": 3.81, "gap_type": "direct", "valence_top_at": "zone-boundary point k = (0.5, 0, 0)", "conduction_bottom_at": "zone-boundary point k = (0.5, 0, 0)", "least_direct_gap_eV": 3.81, "band_gap_with_spin_orbit_eV": 3.8}, "ground_state": {"method": "r²SCAN+rVV10", "program": "dft", "energy_above_hull_meV_per_atom": 65, "band_gap_eV": 2.39, "magnetic_order": "none"}, "notes_on_the_results": {"notes": ["The valence bands are as high at Γ, to within 0.01 eV.", "The gap with spin–orbit coupling is HSE06's, less the 0.01 eV that the coupling takes from the gap in r²SCAN on this structure.", "The remaining notes are on the crystal's structure and ground state.", "Another structure of this formula, one from Alexandria in space group P2_12_12_1, lies 7 meV per atom below the crystal."]}, "run_times": {"this_property": ["HSE06 single point with band energies (8 atoms, 72 k-points, bands at 5 k-points): 14 s on 16 vCPUs (AMD EPYC).", "r²SCAN single point, 2 runs (8 atoms): 7 s (60 k-points) and 11 s (250 k-points) on 4 vCPUs (AMD EPYC).", "r²SCAN single point with band energies, 3 runs (8 atoms, 60 k-points): from 7 s (bands at 31 k-points) to 28 s (bands at 138 k-points) on 4 vCPUs, summing to 56 s.", "r²SCAN+SOC single point with band energies (8 atoms, 60 k-points, with a search for the band edges over many further k-points): 7 s on 16 vCPUs (AMD EPYC).", "Together these used 11 vCPU-minutes.", "Of these, the runs added for a study of the band edges with spin–orbit coupling (methods run: r²SCAN, r²SCAN+SOC) used 6.8 vCPU-minutes.", "A calculation may also rest on runs that weren't added for it."]}}